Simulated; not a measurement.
{"material": "A free film of β (C2/m) Ga2O3 with (001) faces, 6 layers of cations thick, in a 2×1 cell, at its crystal's own lattice, with 2 × (NH3 taken up) on each face of the cell", "series": ["A free film of β (C2/m) Ga2O3 with (001) faces, 6 layers of cations thick, in a 2×1 cell, at its crystal's own lattice, with both faces ended alike. What changes is the ending.", "A free film of β (C2/m) Ga2O3 with (001) faces, 6 layers of cations thick, in a 2×1 cell, at its crystal's own lattice, with n × (NH3 taken up) on each face of the cell. What changes is the number n."], "method": "Plane-wave PAW DFT in VASP 6.6.1, with static nuclei and a 600 eV cutoff, on a neutral periodic film of Ga24O36H12N4 with 14 Å of vacuum and a dipole correction. It was cut from the crystal's r²SCAN+rVV10 structure (indexed on a cell of 12.246, 3.042 and 5.813 Å at 90.0°, 103.8° and 90.0°), with a face of 6.084 × 6.309 Å at 76.0°. Energies are on a 3×3 k-mesh. Levels are on a 3×4 one with Γ, which can miss a band's edge, and so are HSE06's energies, as differences from r²SCAN+rVV10's. One-shot HSE06 is HSE06's energy and levels on r²SCAN+rVV10's orbitals, without self-consistency. There is no vibrational energy, substrate or electrode. The learned potential PET-MAD, with an electrostatic term of ours, relaxed 838 arrangements of a face on 2 cuts of the crystal, with the inside held, and then 64 whole films. It also relaxed 3 starts made from the forms that like films take at another thickness or strain, in a smaller cell or in a like compound. This film comes from such a start. With steps from PET-MAD, r²SCAN+rVV10 relaxed 5 structures, and this is the lowest that keeps the phase. The others ended +0.01, +0.03, +0.04 and +0.14 eV from it. No larger cell was searched, and no other phase unless this film or a like one fell into it. Its cations were cut only as they can be in the face's smallest cell. Every atom was free, with no symmetry. The other functionals' values are single points on that structure and on its crystal's. By our own marks, a film keeps its phase if at most a twentieth of its middle layers' bonds break, as few are new, and as vectors they lie within 0.35 Å of the crystal's on average. A bond that moves by over 1.2 Å counts as broken.", "known_errors": ["r²SCAN+rVV10's adsorption energies of water, with no vibrations, against 10 heats measured on oxides' powders: 39% off on average (our mark is 25%), and 10 are too large in size; the changes between them are 59% off (mark 50%), and 26 of 33 go the right way. This missed our marks.", "r²SCAN+rVV10's adsorption energies of water and ammonia, with no vibrations, against 6 from thermal desorption off single faces of TiO2 and MgO: 24% off on average (our mark is 25%), and 5 are too large in size; the changes between them are 40% off (mark 50%), and 6 of 6 go the right way. This met our marks.", "r²SCAN+rVV10's surface energies with water, against 7 measured on powders: 62% off on average (our mark is 25%), and 0 are too large in size; the changes between them are 92% off (mark 50%), and 13 of 17 go the right way. This missed our marks.", "The crystals' ionisation energies in HSE06, one-shot or self-consistent, against 9 from photoemission on oxides and GaN: 7% off on average (our mark is 10%), and 3 are too large in size; the changes between them are 71% off (mark 50%), and 24 of 27 go the right way. This missed our marks.", "A search with twice the effort, from another seed, found a lower form, by over 0.02 J/m², in 3 of 34 films with an ending or moved ions that keep their phase. The largest gain was 0.09 J/m², or 8% of their mean surface energy.", "The records give the forms so found, but a film with no such start may have missed as much.", "With hydrogen on the faces, the levels depend on which of several nearly tied arrangements is lowest. In 33 of our first 94 watered films with several forms, those within 0.1 eV of each other differed by over 0.5 eV in the vacuum's step, and by up to 1.9 eV, or 30% of an ionisation energy.", "In PBEsol, Quantum ESPRESSO's energies for each area differ from VASP's by 1.1% on average, in 82 of our bare films.", "On average over the 11 of our bare Ga2O3 films that had both, one-shot HSE06 differs from self-consistent HSE06 by 0.3% in the energy for each area, +0.09 eV (+1.2%) in the ionisation energy and +0.02 eV (+0.5%) in the gap."], "thickness_at_the_crystal's_density_nm": 1.69, "r²SCAN+rVV10_phase": "Of the 52 bonds that its middle has as cut, it has broken 0, and it has made 0 new. As vectors they lie 0.00 Å from the crystal's. The coordination there is 4.9. So it keeps its phase.", "energies": {"about": "The film's energy over that of its crystal and the gases, for the area of its two faces, so it's their mean. The cell takes up 4 NH3, as free molecules at 0 K.", "surface_energy_J_per_m2": {"r²SCAN+rVV10": 0.216, "r²SCAN": 0.159, "PBEsol": 0.03, "LDA": -0.15, "one-shot HSE06": 0.153, "spread_as_percent_of_the_main_value": 169}, "the_compound's_usual_phase": "β (C2/m)", "the_film's_energy_over_that_phase's_crystal_and_the_gases_meV_per_cation": {"r²SCAN+rVV10": 41.9, "r²SCAN": 30.8, "PBEsol": 5.9, "LDA": -29.0, "one-shot HSE06": 29.7}, "coverage": "5.37 × (NH3 taken up) per nm²", "energy_of_the_change_from_the_bare_film_eV": {"for": "each (NH3 taken up)", "r²SCAN+rVV10": -1.601, "r²SCAN": -1.396, "PBEsol": -1.396, "LDA": -1.857, "one-shot HSE06": -1.18, "methods_agree_on_the_sign": "yes"}}, "r²SCAN+rVV10_stress": {"about": "The film's stress beyond its crystal's, as the mean of its two faces. It's positive where a face would shrink, and x is along the cell's first axis.", "surface_stress_N_per_m": {"xx": -1.36, "yy": -1.73, "xy": 0.79}}, "levels_eV": {"the_top's_vacuum_over_the_bottom's": {"r²SCAN+rVV10": -0.01, "r²SCAN": -0.01, "PBEsol": 0.0, "LDA": 0.0}, "about_the_edges": "Against the vacuum beside each face. The film's own edges are its last filled and first empty levels, wherever in the film they lie. The crystal's edges are those of the bulk, placed by the mean potential at the middle layers' cations, so they leave out surface states and confinement.", "the_film's_own_edges": {"r²SCAN+rVV10": {"top": {"ionisation_energy": 6.41, "electron_affinity": 3.27}, "bottom": {"ionisation_energy": 6.41, "electron_affinity": 3.27}, "gap": 3.14}, "one-shot HSE06": {"top": {"ionisation_energy": 7.17, "electron_affinity": 2.94}, "bottom": {"ionisation_energy": 7.18, "electron_affinity": 2.95}, "gap": 4.23}}, "the_crystal's_edges": {"r²SCAN+rVV10": {"top": {"ionisation_energy": 6.53, "electron_affinity": 3.58}, "bottom": {"ionisation_energy": 6.53, "electron_affinity": 3.59}, "gap": 2.94}, "one-shot HSE06": {"top": {"ionisation_energy": 7.37, "electron_affinity": 3.25}, "bottom": {"ionisation_energy": 7.38, "electron_affinity": 3.26}, "gap": 4.12}}, "change_in_the_crystal's_ionisation_energy_from_the_bare_film_as_the_faces'_mean": {"r²SCAN+rVV10": -1.94, "one-shot HSE06": -1.95, "methods_agree_on_the_sign": "yes"}}, "r²SCAN+rVV10_structure": {"about": "Coordinations are Hoppe's effective ones, with their weighted bond lengths. An anion's charge is Bader's, with its hydrogens'. A face's anions are those down to 1.2 Å under its outer layer of cations.", "space_group_within_0.05_A": "P-1", "its_cut_leaves_two_like_faces": true, "the_crystal": {"coordination": 4.9, "bond_A": 1.931, "bader_charge_e": 1.95, "anions": ["8 O on 3 cations at 1.89 Å, -1.30 e", "4 O on 4 cations at 2.01 Å, -1.31 e"]}, "layers_of_cations_from_the_top": {"coordination": [4.9, 4.9, 4.9, 4.9, 4.9, 4.9], "bond_A": [1.935, 1.93, 1.93, 1.93, 1.93, 1.935], "bader_charge_e": [1.91, 1.95, 1.96, 1.96, 1.95, 1.91]}, "spacings_between_them_A": [2.714, 2.928, 2.711, 2.929, 2.714], "their_changes_from_the_crystal's_percent": [0.0, -0.1, -0.1, -0.1, 0.0], "each_face's_anions_and_any_foreign_ones_inside": {"top": ["1 NH2 on 1 cation at 1.89 Å, -0.53 e", "1 NH2 on 2 cations at 1.99 Å, -0.52 e", "2 O on 3 cations at 1.87 Å, -1.30 e", "2 O on 4 cations at 2.01 Å, -1.32 e", "1 OH on 1 cation at 1.83 Å, -0.68 e", "1 OH on 2 cations at 1.95 Å, -0.69 e"], "bottom": ["1 NH2 on 1 cation at 1.89 Å, -0.53 e", "1 NH2 on 2 cations at 1.99 Å, -0.52 e", "2 O on 3 cations at 1.87 Å, -1.30 e", "2 O on 4 cations at 2.01 Å, -1.32 e", "1 OH on 1 cation at 1.83 Å, -0.68 e", "1 OH on 2 cations at 1.95 Å, -0.69 e"]}, "cell_A": [[6.084, 0.0, 0.0], [1.521, 6.123, 0.0], [0.0, 0.0, 33.2]], "fractional_positions": {"H": "0.5480 0.3824 0.7898; 0.7806 0.1966 0.7875; 0.2912 0.2181 0.7818; 0.0614 0.7554 0.7610; 0.5313 0.9945 0.7548; 0.0278 0.0159 0.7542; 0.3503 0.4698 0.2457; 0.8469 0.4912 0.2452; 0.3167 0.7302 0.2389; 0.0870 0.2672 0.2181; 0.5976 0.2886 0.2123; 0.8303 0.1027 0.2102", "N": "0.6284 0.2488 0.7736; 0.0348 0.8726 0.7393; 0.3432 0.6131 0.2606; 0.7497 0.2366 0.2263", "O": "0.1406 0.2647 0.7706; 0.5366 0.8687 0.7371; 0.3688 0.5190 0.7113; 0.8669 0.5190 0.7110; 0.7170 0.1387 0.6809; 0.2155 0.1363 0.6805; 0.5490 0.8014 0.6595; 0.0487 0.8013 0.6588; 0.3942 0.4210 0.6285; 0.8948 0.4208 0.6282; 0.7367 0.0498 0.6035; 0.2377 0.0498 0.6035; 0.5839 0.6630 0.5665; 0.0837 0.6637 0.5662; 0.9268 0.2917 0.5415; 0.4267 0.2921 0.5415; 0.2719 0.9117 0.5106; 0.7714 0.9117 0.5105; 0.6059 0.5755 0.4894; 0.1054 0.5756 0.4894; 0.9507 0.1951 0.4585; 0.4505 0.1956 0.4584; 0.2936 0.8232 0.4338; 0.7935 0.8239 0.4335; 0.1400 0.4367 0.3965; 0.6410 0.4368 0.3964; 0.4828 0.0656 0.3717; 0.9832 0.0653 0.3715; 0.3290 0.6850 0.3411; 0.8287 0.6847 0.3404; 0.1624 0.3498 0.3195; 0.6607 0.3474 0.3190; 0.5110 0.9669 0.2889; 0.0090 0.9669 0.2887; 0.8415 0.6171 0.2628; 0.2375 0.2209 0.2294", "Ga": "0.6585 0.3574 0.7212; 0.1576 0.3596 0.7189; 0.2943 0.8283 0.7016; 0.7953 0.8296 0.7014; 0.4728 0.1092 0.6385; 0.9722 0.1091 0.6382; 0.6037 0.5841 0.6199; 0.1036 0.5843 0.6195; 0.2177 0.1287 0.5501; 0.7173 0.1289 0.5501; 0.8485 0.6035 0.5315; 0.3489 0.6038 0.5315; 0.0284 0.8835 0.4685; 0.5288 0.8839 0.4684; 0.6600 0.3584 0.4499; 0.1596 0.3586 0.4499; 0.2738 0.9023 0.3805; 0.7738 0.9021 0.3800; 0.4056 0.3774 0.3618; 0.9050 0.3771 0.3615; 0.5826 0.6563 0.2985; 0.0837 0.6576 0.2984; 0.2203 0.1263 0.2811; 0.7193 0.1285 0.2788"}}, "notes_on_the_results": {"doubts": ["The bare film that its change counts from lies on another cut of the crystal, so that change includes rearranging the film from one cut to the other."]}, "run_times": ["a crystal's r²SCAN+rVV10 relaxation in VASP, with steps from PET-MAD (10 atoms): 616 s on 16 vCPUs (AMD EPYC).", "a search of the faces with the learned potential PET-MAD, 7 runs (30 to 76 atoms): 89 to 653 s each on 16 vCPUs (AMD EPYC).", "a film's r²SCAN+rVV10 relaxation in VASP, with steps from PET-MAD, 4 runs (30 atoms): 316 to 774 s each on 16 vCPUs (AMD EPYC, Intel Xeon).", "a film's r²SCAN+rVV10 relaxation in VASP, with steps from PET-MAD, 5 runs (76 atoms): 666 to 2,394 s each on 32 vCPUs (AMD EPYC, Intel Xeon).", "relaxations with the learned potential PET-MAD, 8 runs (30 to 76 atoms): 16 to 53 s each on 8 vCPUs (AMD EPYC, Intel Xeon).", "a film's single points in VASP, in r²SCAN+rVV10, r²SCAN, PBEsol and the LDA, with Bader's charges by critic2 (76 atoms): 1,741 s on 32 vCPUs (AMD EPYC).", "a film's one-shot HSE06 single point in VASP, after one in r²SCAN+rVV10 (76 atoms): 2,460 s on 32 vCPUs (Intel Xeon).", "a crystal's single points in VASP, in r²SCAN+rVV10, r²SCAN, PBEsol and the LDA, with Bader's charges by critic2, 2 runs (10 to 20 atoms): 281 to 655 s each on 16 vCPUs (AMD EPYC, Intel Xeon).", "a crystal's one-shot HSE06 single point in VASP, after one in r²SCAN+rVV10, 3 runs (10 to 20 atoms): 401 to 800 s each on 16 vCPUs (AMD EPYC).", "a film's single points in VASP, in r²SCAN+rVV10, r²SCAN, PBEsol and the LDA, with Bader's charges by critic2 (30 atoms): 1,220 s on 16 vCPUs (Intel Xeon).", "a film's one-shot HSE06 single point in VASP, after one in r²SCAN+rVV10 (30 atoms): 635 s on 16 vCPUs (AMD EPYC).", "a crystal's single points in VASP, in r²SCAN+rVV10, r²SCAN, PBEsol and the LDA, with Bader's charges by critic2 (10 atoms): 252 s on 8 vCPUs (AMD EPYC).", "a molecule's r²SCAN+rVV10 relaxation in VASP, and its single points in the other functionals (4 atoms): 344 s on 16 vCPUs (Intel Xeon)."]}